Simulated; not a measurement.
{"formula": "ScAlCO", "space_group": "P6_3mc", "property": "surface energy and band edges", "of": {"face": "(1 0 -1 1)", "terminations": ["Al, with O at 0.48 Å beneath it as cut", "C, with O at 1.11 Å beneath it as cut"]}, "method": {"name": "r²SCAN on a slab", "program": "dft"}, "notes": ["The cut isn't flat, but goes round some atoms.", "The cut breaks 8.8 Al–C (2.04 Å), 5.8 Sc–C (2.34 Å) and 5.8 Sc–O (2.17 Å) bonds per nm², besides 8.8 Sc–Al (2.89 Å) contacts, for the two new faces together.", "The slab's two sides differ, so its energy and stress are their means, and any pair of numbers is in the order of the terminations.", "The slab is bare and stoichiometric. A learned potential (PET-OMat) chose its cut.", "The remaining notes are on the crystal's structure and ground state.", "The gap in r²SCAN is typically 20 to 30% too narrow, by our tests."], "caution": "Some of these results are doubtful; see the notes after them.", "values": {"mean_surface_energy_J_per_m2": null, "ionisation_energy_eV": null, "electron_affinity_eV": null}, "structure": {"cell": {"a": 3.245, "c": 10.177}, "sites": [["Sc", "2b", "1/3", "2/3", 0], ["Al", "2a", 0, 0, 0.2167], ["C", "2b", "1/3", "2/3", 0.6381], ["O", "2a", 0, 0, 0.3932]], "relaxed_in": "r²SCAN", "starting_structure": "a calculated one from the Materials Project", "slab": {"atoms": 48, "thickness_A": 16.3, "surface_cell": {"a": 3.24, "b": 10.68, "gamma": 81.3}}}, "ground_state": {"method": "r²SCAN", "program": "dft", "energy_above_hull_meV_per_atom": 0, "magnetic_order": "none"}, "notes_on_the_results": {"notes": ["As cut, the slab has an electric field inside, from a polar cut or from charge that passes between its sides, and it wasn't relaxed. Another termination of this face needn't have one. Such a field tilts a slab's levels, and makes its energy depend on its thickness. So its figures are unreliable, and none is given as a value."], "on_the_method": {"known_error": "None applies, since it gives no value."}}, "run_times": {"this_property": ["The learned potential PET-OMat, first guess at the structure, which DFT may not use (8 atoms): 11 s on 4 vCPUs (Intel Xeon).", "The learned potential PET-OMat, screening and relaxations of candidate slabs, 5 runs (at most 128 atoms): from 39 s (1 face) to 6.1 min (12 faces) on 16 vCPUs, summing to 10 min.", "r²SCAN relaxation in a fixed cell, 4 runs (cell with vacuum): from 20 s (56 atoms, 6 k-points, 5 steps) to 42 s (88 atoms, 6 k-points, 5 steps) on 16 vCPUs, summing to 2.1 min.", "r²SCAN single point, 14 runs: from 6 s (8 atoms, 126 k-points) to 1.7 min (8 atoms, 2,295 k-points) on 4 vCPUs, summing to 8.1 min.", "r²SCAN single point, 10 runs (cell with vacuum): from 21 s (24 atoms, 289 k-points) to 2.1 min (64 atoms, 85 k-points) on 16 vCPUs (AMD EPYC), summing to 11 min.", "r²SCAN single point with band energies, 2 runs (cell with vacuum): 39 s (48 atoms, 14 k-points, bands at 23 k-points) and 88 s (88 atoms, 8 k-points, bands at 18 k-points) on 16 vCPUs (AMD EPYC).", "r²SCAN single point with band energies, 2 runs (8 atoms, bands at 1 k-point): 6 s (147 k-points) and 6 s (98 k-points) on 4 vCPUs (AMD EPYC).", "HSE06 single point with band energies (8 atoms, 147 k-points, bands at 2 k-points): 14 s on 16 vCPUs (AMD EPYC).", "HSE06 single point, 2 runs (cell with vacuum): 3.9 min (32 atoms, 8 k-points) and 8.8 min (56 atoms, 6 k-points) on 16 vCPUs (AMD EPYC).", "Together these used 11 vCPU-hours.", "These runs were for 7 cuts of its faces together."]}}